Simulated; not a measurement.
{"formula": "Zr6CoAl2", "space_group": "P-62m", "property": "surface energy and work function", "of": {"face": "(0 0 0 1)", "terminations": ["Zr3Co, with Zr3Al2 at 1.67 Å beneath it as cut", "Zr3Al2, with Zr3Co at 1.67 Å beneath it as cut"]}, "method": {"name": "r²SCAN on a slab", "program": "dft", "known_error": "In our r²SCAN tests on four faces of Fe and Ni, work functions were 0.25 to 1.0 eV too low, and Fe's mean surface energy matched measurement; other magnets' are untested."}, "notes": ["The slab was started in the crystal's magnetic order, and no other was tried at the face.", "The surface stress is rough: in our test on one face of a metal, it went from 0.8 to 1.9 N/m with the mesh and the thickness.", "The cut breaks 27.6 Zr–Zr (3.24 to 3.34 Å), 11.0 Zr–Al (2.94 Å) and 5.5 Zr–Co (2.58 Å) bonds per nm², for the two new faces together.", "The slab's two sides differ, so its energy and stress are their means, and any pair of numbers is in the order of the terminations.", "The slab is bare and stoichiometric. A learned potential (PET-OMat) chose its cut and starting positions, from which r²SCAN relaxed it, with its middle held. A reconstruction may have been missed, and no other thickness was tried.", "The remaining notes are on the crystal's structure and ground state.", "r²SCAN puts the magnetic metals Cr, Fe and Co too low in energy beside many of their compounds, so one that has been made can seem unstable, most of all where that element is among its competing phases."], "caution": "The crystal's structure or ground state is in some doubt; see the notes after the results.", "values": {"mean_surface_energy_J_per_m2": 1.86, "work_function_eV": [3.28, 3.52], "mean_tensile_surface_stress_averaged_over_directions_N_per_m": 1.9, "outer_atoms_move_out_from_slab_middle_A": [{"Zr": -0.16, "Co": -0.1}, {"Zr": -0.08, "Al": -0.17}]}, "structure": {"cell": {"a": 7.927, "c": 3.337}, "sites": [["Zr", "3f", 0.4018, 0, 0], ["Zr", "3g", 0.7519, 0, 0.5], ["Co", "1a", 0, 0, 0], ["Al", "2d", "1/3", "2/3", 0.5]], "relaxed_in": "r²SCAN", "starting_structure": "a calculated one from the Materials Project", "slab": {"atoms": 36, "thickness_A": 13.3, "surface_cell": {"a": 7.93, "b": 7.93, "gamma": 120.0}}}, "ground_state": {"method": "r²SCAN", "program": "dft", "energy_above_hull_meV_per_atom": 9, "magnetic_order": "ferromagnetic", "kind_of_order_is_decided_in_this_method": false}, "notes_on_the_results": {"notes": ["The remaining notes are on the crystal's structure and ground state.", "The magnetic order is undecided, since the lowest states are too close to rank with confidence. DFT often gives a metal weak moments that the real one lacks, so this one's may not be real."]}, "run_times": {"this_property": ["The learned potential PET-OMat, first guess at the structure, which DFT may not use (9 atoms): 11 s on 4 vCPUs (AMD EPYC).", "The learned potential PET-OMat, screening and relaxations of candidate slabs, 3 runs (at most 96 atoms): from 39 s (1 face) to 2.0 min (8 faces) on 16 vCPUs, summing to 3.4 min.", "r²SCAN relaxation in a fixed cell, 3 runs (spin-polarised, cell with vacuum): from 2.9 min (36 atoms, 25 k-points, 6 steps) to 4.3 min (27 atoms, 33 k-points, 5 steps) on 16 vCPUs (Intel Xeon), summing to 10 min.", "r²SCAN single point, 6 runs (spin-polarised): from 63 s (9 atoms, 1,190 k-points) to 5.8 min (36 atoms, 49 k-points, cell with vacuum) on 16 vCPUs, summing to 17 min.", "Together these used 8.1 vCPU-hours.", "These runs were for 3 cuts of its faces together."]}}